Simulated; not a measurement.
{"material": "amorphous SiO₂/largely crystalline HfO₂ with an oxide layer of Tb", "family": "dipole layers between amorphous silica and largely crystalline hafnia", "design": {"dopant": "Tb", "codopant": null, "share": 50}, "added_cations_1e14_per_cm2": {"Tb": 7.26}, "method": "Learned potentials made this structure. NEP89 quenched the two films, and PET-MAD relaxed them, and then, with every mass set to 25 u, melted the middle of the stack at 5000 K, held it at 3200 K for 4.5 ps, cooled it to 1400 K in 9 ps and then to 100 K, and relaxed it. r²SCAN in our DFT code at 500 eV (PAW, Γ point, dipole correction) then relaxed it for up to 12 steps, towards 0.12 eV/Å. Atoms tagged 0 stayed where the potentials put them, and those tagged 2 moved as one body. The undoped stacks' and crystalline oxides' values were calculated beforehand in our DFT code, with the same PAW files. A threshold shift is the vacuum step of a blank, which is the same stack with a layer of HfO₂, less this stack's. The learned potential is poor for open 4f shells, so it melted Y in place of Tb, and only the DFT relaxation tells the two apart. There Tb is trivalent, with its 4f electrons held in the core, so their levels are left out of the gap.", "check_against_measurements": "This method missed its check: for six elements, differences between mean shifts were 0.32 V off, where 0.25 was allowed and predicting no change gives 0.44. That supports a large change's direction, and not its size. The other quantities are unchecked. No measured shift was compared for Tb.", "limits": "There is no silicon channel, gate metal or fixed charge, and the layer was put at the interface by hand. The potentials have no explicit long-range electrostatics. PET-MAD's energies favour large dipoles more than r²SCAN's do, so it probably exaggerates differences between layers. The slab's free faces can set its gap. The melt's height is fixed by an assumed volume for each oxide, which the added thickness mostly repeats.", "note": "This is one small glass. Its step scatters from glass to glass by 0.6 to 1.2 V, depending on the layer, so only the mean of many is a prediction. A state's shares are as our DFT code divides it among the atoms, and another division would give other shares.", "caution": "Some of these results are doubtful; see the notes after them.", "zero_of_the_shifts": "The blank only adds HfO₂ to HfO₂, which should shift nothing, yet its vacuum step lies 0.26 ± 0.05 V from that of the stack with no layer, for an unknown cause. So the zero of these shifts is unsure by about that much, and those from the blank were mostly more negative than the measured ones.", "threshold_shift_of_all_cells_V": {"mean": -0.387, "standard_error": 0.08, "cells": 128, "mean_from_the_stack_with_no_layer": -0.123}, "r2SCAN": {"vacuum_step_hafnia_less_silica_eV": -1.206, "slab_gap_eV": 4.338, "highest_filled_state_shares": {"Si": 0.0, "O": 0.95, "Hf": 0.04, "Tb": 0.01}, "lowest_empty_state_shares": {"Si": 0.0, "O": 0.4, "Hf": 0.6, "Tb": 0.0}, "threshold_shift_V": -0.626, "largest_force_left_eV_per_angstrom": 0.077, "dopants": {"Tb": {"effective_coordination_number": 5.2, "oxygen_bond_angstrom": 2.256, "share_of_its_oxygens_on_Si": 0.45, "share_of_its_oxygens_on_Hf": 0.52}}, "Si_O_Si_bridges": 41, "oxygens_on_one_Si": 14, "O_O_bonds": 0}, "structure_from_the_learned_potentials": {"cell_angstrom": [10.5, 10.5, 29.0], "elements": "Si O O O O Si O Si O O O O O O O O Si O O O O Si Si O Si Si Si Si O O O O O O O O O Si O O O Si Si O O O Si O Si Si Si Si O O Si O O O O O O O Si Si O O Si Si O Si O O Hf O O O Hf O O Hf O Hf Hf Hf O O O Hf Hf Hf O O O O O O O O O O O Hf O Hf Hf O O O Hf Hf O Hf O Hf O O O O O Hf Hf O O O O O Hf O O O O Hf Hf O Hf O O O O O O O Hf Hf Tb O Tb O Tb O Tb O O O O O Tb Tb O O O O Tb Tb", "tags": "11111001100110100000000001110111011111111100100110011011011010110000000121211111112121121212121212212222112111111121222221222111221221112222122211111111111111111111", "positions_angstrom": [[0.944, 0.15, 11.446], [5.716, 7.162, 11.21], [1.005, 0.832, 18.354], [1.949, 5.303, 12.294], [4.052, 10.438, 10.274], [8.188, 0.898, 6.656], [1.486, 5.811, 5.007], [3.656, 9.686, 11.683], [10.326, 6.553, 11.518], [5.612, 6.841, 7.003], [10.018, 4.666, 8.266], [5.561, 4.672, 11.46], [9.498, 5.823, 13.951], [2.063, 1.444, 7.627], [8.71, 9.132, 10.246], [3.98, 1.221, 5.678], [5.26, 0.381, 6.249], [0.76, 6.857, 7.322], [5.217, 0.581, 7.849], [10.128, 4.132, 5.76], [8.543, 2.496, 6.982], [6.962, 6.324, 7.802], [1.515, 7.2, 5.916], [6.756, 0.891, 5.844], [4.861, 9.972, 8.957], [0.858, 5.381, 11.089], [7.775, 1.752, 12.338], [0.978, 9.453, 15.535], [9.312, 0.175, 5.681], [1.332, 10.341, 9.895], [7.933, 5.664, 11.641], [0.012, 4.003, 10.875], [3.102, 7.544, 6.129], [10.387, 9.648, 12.099], [4.665, 10.094, 12.879], [2.374, 0.16, 12.21], [6.267, 9.459, 9.547], [0.964, 2.077, 15.337], [10.43, 1.836, 9.099], [0.388, 1.638, 11.623], [6.644, 5.582, 9.219], [5.758, 3.85, 12.858], [1.259, 4.335, 5.72], [4.125, 8.691, 8.264], [1.528, 5.71, 9.634], [7.865, 5.227, 6.936], [2.407, 1.551, 5.996], [8.451, 8.017, 12.687], [9.037, 6.502, 12.505], [0.943, 5.465, 8.143], [9.067, 4.085, 7.015], [7.729, 9.164, 8.967], [8.447, 2.413, 13.598], [0.387, 9.993, 7.546], [8.801, 9.365, 11.851], [4.431, 1.162, 15.149], [1.448, 0.438, 5.3], [7.857, 0.113, 12.314], [4.266, 3.883, 13.526], [7.754, 7.709, 8.234], [6.154, 2.299, 12.435], [8.077, 10.421, 8.001], [6.539, 5.874, 10.82], [10.027, 2.5, 10.558], [0.643, 8.482, 5.363], [5.111, 9.277, 5.924], [0.287, 9.986, 5.922], [4.492, 8.036, 6.808], [2.027, 2.975, 5.263], [0.948, 0.635, 8.547], [1.867, 4.512, 7.223], [1.766, 2.568, 13.998], [8.494, 9.635, 22.455], [8.445, 2.284, 10.912], [4.613, 9.628, 23.941], [6.428, 4.215, 19.276], [10.063, 0.876, 19.826], [2.801, 5.495, 15.706], [6.2, 1.361, 18.837], [2.308, 6.134, 17.609], [5.942, 10.084, 16.703], [4.598, 7.9, 19.798], [0.66, 0.873, 23.552], [2.077, 9.635, 18.535], [7.379, 0.886, 22.172], [9.165, 4.236, 18.371], [8.91, 7.878, 18.0], [5.911, 0.881, 23.566], [9.539, 7.17, 16.107], [3.251, 6.119, 22.461], [3.336, 9.602, 20.315], [1.804, 9.621, 23.979], [8.861, 6.142, 20.312], [4.614, 6.122, 23.943], [6.201, 7.569, 18.723], [1.806, 6.118, 23.98], [2.526, 9.297, 15.13], [7.059, 6.134, 23.993], [1.809, 2.619, 23.979], [0.76, 6.505, 19.258], [4.664, 4.378, 21.978], [0.662, 7.871, 23.556], [4.66, 0.876, 21.98], [0.661, 4.371, 23.555], [2.269, 2.414, 18.433], [4.235, 3.046, 17.81], [4.617, 2.63, 23.934], [3.587, 0.589, 18.2], [7.772, 2.696, 18.608], [9.921, 7.91, 19.854], [2.034, 4.462, 18.731], [4.69, 0.706, 19.959], [3.749, 6.116, 20.341], [10.5, 4.589, 19.813], [9.906, 0.885, 21.968], [3.6, 2.573, 20.262], [9.911, 7.88, 21.972], [4.664, 7.87, 21.983], [9.864, 9.634, 23.926], [5.91, 4.381, 23.567], [8.497, 6.134, 22.461], [6.898, 2.811, 16.629], [7.382, 7.882, 22.175], [7.06, 2.632, 23.988], [7.056, 9.632, 23.985], [8.702, 9.618, 20.289], [4.46, 4.384, 19.438], [5.823, 9.6, 20.084], [2.133, 0.871, 22.164], [9.865, 6.129, 23.934], [8.648, 2.472, 20.39], [8.495, 2.635, 22.457], [3.25, 9.622, 22.462], [0.705, 9.467, 19.971], [5.276, 1.541, 16.866], [8.774, 0.954, 18.272], [9.908, 4.383, 21.972], [2.137, 7.869, 22.171], [7.381, 4.388, 22.177], [2.133, 4.37, 22.166], [0.701, 2.688, 19.916], [9.867, 2.631, 23.928], [5.912, 7.878, 23.57], [3.249, 2.622, 22.457], [4.94, 5.339, 15.577], [4.381, 5.627, 17.784], [7.548, 5.967, 18.451], [0.88, 8.86, 17.09], [1.189, 4.804, 14.437], [3.113, 8.212, 11.617], [4.026, 6.484, 12.366], [10.311, 8.528, 14.868], [10.339, 3.253, 15.432], [4.76, 7.106, 14.384], [3.203, 7.934, 18.24], [1.972, 2.475, 16.522], [7.279, 9.639, 18.46], [4.64, 9.289, 14.94], [7.877, 5.965, 16.268], [0.52, 0.524, 15.36], [0.494, 5.993, 16.463], [6.581, 4.599, 14.008], [8.307, 3.893, 15.144], [3.655, 1.738, 13.317]]}, "structure_after_r2SCAN": {"cell_angstrom": [10.5, 10.5, 29.0], "elements": "Si O O O O Si O Si O O O O O O O O Si O O O O Si Si O Si Si Si Si O O O O O O O O O Si O O O Si Si O O O Si O Si Si Si Si O O Si O O O O O O O Si Si O O Si Si O Si O O Hf O O O Hf O O Hf O Hf Hf Hf O O O Hf Hf Hf O O O O O O O O O O O Hf O Hf Hf O O O Hf Hf O Hf O Hf O O O O O Hf Hf O O O O O Hf O O O O Hf Hf O Hf O O O O O O O Hf Hf Tb O Tb O Tb O Tb O O O O O Tb Tb O O O O Tb Tb", "tags": "11111001100110100000000001110111011111111100100110011011011010110000000121211111112121121212121212212222112111111121222221222111221221112222122211111111111111111111", "positions_angstrom": [[1.001, 0.07, 11.437], [5.875, 7.072, 11.218], [1.246, 0.431, 18.221], [2.092, 5.143, 12.204], [4.044, 10.422, 10.266], [8.188, 0.898, 6.656], [1.486, 5.811, 5.007], [3.686, 9.533, 11.613], [10.475, 6.494, 11.505], [5.612, 6.841, 7.003], [10.018, 4.666, 8.266], [5.721, 4.562, 11.403], [9.655, 5.651, 13.878], [2.063, 1.444, 7.627], [8.759, 9.061, 10.198], [3.98, 1.221, 5.678], [5.26, 0.381, 6.249], [0.76, 6.857, 7.322], [5.217, 0.581, 7.849], [10.128, 4.132, 5.76], [8.543, 2.496, 6.982], [6.962, 6.324, 7.802], [1.515, 7.2, 5.916], [6.756, 0.891, 5.844], [4.861, 9.972, 8.957], [0.96, 5.296, 11.056], [7.851, 1.581, 12.287], [1.157, 9.176, 15.372], [9.312, 0.175, 5.681], [1.362, 10.319, 9.871], [8.094, 5.55, 11.566], [0.07, 3.941, 10.881], [3.102, 7.544, 6.129], [10.436, 9.562, 12.059], [4.765, 9.889, 12.757], [2.425, -0.013, 12.203], [6.271, 9.455, 9.549], [1.172, 1.791, 15.2], [10.445, 1.823, 9.092], [0.462, 1.567, 11.619], [6.696, 5.531, 9.191], [5.914, 3.715, 12.778], [1.259, 4.335, 5.72], [4.125, 8.691, 8.264], [1.593, 5.654, 9.603], [7.865, 5.227, 6.936], [2.407, 1.551, 5.996], [8.546, 7.88, 12.642], [9.176, 6.379, 12.47], [0.943, 5.465, 8.143], [9.067, 4.085, 7.015], [7.733, 9.159, 8.961], [8.554, 2.166, 13.559], [0.387, 9.993, 7.546], [8.866, 9.234, 11.806], [4.66, 0.942, 15.023], [1.448, 0.438, 5.3], [7.886, -0.048, 12.253], [4.432, 3.758, 13.453], [7.754, 7.709, 8.234], [6.249, 2.15, 12.354], [8.077, 10.421, 8.001], [6.682, 5.787, 10.794], [10.086, 2.437, 10.574], [0.643, 8.482, 5.363], [5.111, 9.277, 5.924], [0.287, 9.986, 5.922], [4.492, 8.036, 6.808], [2.027, 2.975, 5.263], [0.948, 0.635, 8.547], [1.867, 4.512, 7.223], [1.989, 2.321, 13.886], [8.774, 9.192, 22.309], [8.51, 2.188, 10.898], [4.893, 9.185, 23.795], [6.677, 3.804, 19.166], [10.308, 0.445, 19.678], [3.026, 5.201, 15.588], [6.447, 0.957, 18.708], [2.531, 5.727, 17.506], [6.169, 9.764, 16.542], [4.82, 7.484, 19.641], [0.939, 0.43, 23.406], [2.316, 9.24, 18.355], [7.659, 0.443, 22.026], [9.412, 3.815, 18.197], [9.15, 7.506, 17.888], [6.19, 0.438, 23.419], [9.776, 6.884, 15.967], [3.531, 5.676, 22.315], [3.576, 9.184, 20.154], [2.084, 9.178, 23.833], [9.124, 5.705, 20.168], [4.893, 5.679, 23.796], [6.407, 7.164, 18.553], [2.085, 5.675, 23.834], [2.712, 9.043, 14.987], [7.338, 5.691, 23.847], [2.088, 2.176, 23.832], [0.999, 6.099, 19.106], [4.943, 3.935, 21.831], [0.941, 7.428, 23.41], [4.939, 0.433, 21.834], [0.94, 3.928, 23.409], [2.499, 2.013, 18.307], [4.461, 2.661, 17.703], [4.896, 2.187, 23.788], [3.831, 0.188, 18.038], [8.024, 2.283, 18.482], [10.168, 7.494, 19.722], [2.24, 4.046, 18.604], [4.927, 0.28, 19.808], [3.991, 5.696, 20.2], [10.739, 4.161, 19.652], [10.186, 0.442, 21.822], [3.852, 2.142, 20.128], [10.19, 7.436, 21.826], [4.943, 7.427, 21.837], [10.143, 9.191, 23.78], [6.19, 3.938, 23.421], [8.776, 5.691, 22.315], [7.138, 2.488, 16.537], [7.661, 7.439, 22.029], [7.339, 2.189, 23.841], [7.336, 9.189, 23.838], [8.956, 9.201, 20.151], [4.72, 3.96, 19.329], [6.059, 9.177, 19.925], [2.412, 0.428, 22.018], [10.144, 5.686, 23.788], [8.906, 2.051, 20.248], [8.774, 2.192, 22.31], [3.529, 9.179, 22.316], [0.961, 9.033, 19.794], [5.526, 1.217, 16.742], [9.025, 0.548, 18.121], [10.188, 3.94, 21.825], [2.417, 7.426, 22.025], [7.661, 3.944, 22.03], [2.413, 3.927, 22.02], [0.941, 2.266, 19.788], [10.147, 2.188, 23.782], [6.192, 7.435, 23.424], [3.529, 2.179, 22.311], [5.176, 5.117, 15.47], [4.601, 5.22, 17.683], [7.789, 5.57, 18.322], [1.061, 8.54, 16.911], [1.403, 4.543, 14.323], [3.186, 8.052, 11.471], [4.141, 6.346, 12.295], [10.505, 8.246, 14.695], [10.56, 2.971, 15.298], [4.94, 6.89, 14.281], [3.412, 7.526, 18.08], [2.17, 2.129, 16.407], [7.515, 9.239, 18.294], [4.846, 9.055, 14.815], [8.08, 5.704, 16.148], [0.695, 0.246, 15.196], [0.702, 5.679, 16.331], [6.795, 4.386, 13.923], [8.511, 3.633, 15.114], [3.893, 1.548, 13.183]]}, "notes_on_the_results": {"known_limit": "Where our DFT code holds a lanthanide's 4f shell in the core, it uses pslibrary's PAW files with an added f projector. That projector was set by agreement with VASP, so a repeat in VASP isn't wholly independent. "}, "run_times": ["melt and quench of 2 cells with the learned potential PET-MAD, 64 runs (164 atoms): 2,140 to 5,360 s each on 4 vCPUs (AMD EPYC, Intel Xeon).", "r²SCAN relaxation in our DFT code, 128 runs (164 atoms): 125 to 1,209 s each on 16 vCPUs (AMD EPYC, Intel Xeon).", "HSE06 single point in our DFT code, 4 runs (164 atoms): 485 to 1,834 s each on 16 vCPUs (AMD EPYC, Intel Xeon)."]}